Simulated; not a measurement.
{"formula": "Ag2HgSiTe2Se2", "space_group": "C2", "property": "electric field gradients and quadrupole couplings", "method": {"name": "r²SCAN+rVV10", "program": "dft", "known_error": "These runs use's own PAW data, which differ from the ground state's."}, "notes": ["The gradients are for atoms at rest. Vzz is the tensor's principal value of largest size. A coupling is the size of eQVzz/h, for the isotope's tabulated quadrupole moment Q (Stone, IAEA, INDC(NDS)-0833, 2021).", "Spin–orbit coupling is left out, which can move the gradients at and beside Hg and Te. In our tests it moved some heavy elements' by next to nothing, and Bi's in Bi₂Se₃ by over half.", "We haven't compared a gradient at Hg with measurement, so the known error doesn't cover it.", "The remaining notes are on the crystal's structure and ground state.", "The ground state's two gaps alone don't show whether spin–orbit coupling has inverted the bands.", "r²SCAN+rVV10 puts Cu's and Ag's filled d levels too high, so such a compound's gap is typically 0.6 to 1.1 eV too narrow, and can close.", "With spin–orbit coupling a gap in r²SCAN+rVV10 is usually too narrow, unless the bands are inverted, so it needn't be nearer the real one than the gap without."], "caution": "Some of these results are doubtful; see the notes after them.", "structure": {"cell": {"a": 13.377, "b": 6.056, "c": 6.024, "beta": 115.11}, "sites": [["Ag", "4c", 0.2454, 0, 0.292], ["Hg", "2a", 0, 0.609, 0], ["Si", "2b", 0, 0.0854, 0.5], ["Te", "4c", 0.1346, 0.8299, 0.8264], ["Se", "4c", 0.1062, 0.2772, 0.3553]], "relaxed_in": "r²SCAN+rVV10", "starting_structure": "a calculated one from the Open Quantum Materials Database"}, "values": {"sites": {"Ag": {"Vzz_1e21_V_per_m2": -6.45, "asymmetry": 0.7}, "Hg": {"Vzz_1e21_V_per_m2": 25.7, "asymmetry": 0.88, "Vzz_axis": "at 83° to its shortest bond (to Te)", "isotope": "201Hg", "quadrupole_coupling_size_MHz": 240, "highest_NQR_line_MHz": 135}, "Si": {"Vzz_1e21_V_per_m2": -1.04, "asymmetry": 0.49}, "Te": {"Vzz_1e21_V_per_m2": -37.7, "asymmetry": 0.79}, "Se": {"Vzz_1e21_V_per_m2": 23.7, "asymmetry": 0.55}}}, "ground_state": {"method": "r²SCAN+rVV10", "program": "dft", "energy_above_hull_meV_per_atom": 67, "magnetic_order": "none"}, "notes_on_the_results": {"notes": ["Where the asymmetry is near 1, Vzz's sign and axis say little."]}, "run_times": {"this_property": ["r²SCAN+rVV10 single point with electric field gradients (8 atoms, 200 k-points): 23 s on 4 vCPUs (Intel Xeon)."]}}